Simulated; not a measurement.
{"formula": "Ca2(Se2O5)(SeO3)", "space_group": "P-1", "property": "large polarons", "method": {"name": "r²SCAN, by Fröhlich's model and Feynman's solution of it, from the band masses, the Born charges and the vibrations at Γ", "program": "dft", "known_error": "In our tests on six simple semiconductors and halides, the electrons' coupling lay within 20% of the value that follows from measurements in five (listed by Devreese, arXiv:cond-mat/0004497) and was half of it in CuCl (whose measured phonon we took from memory), and holes, edges of d or f bands and compounds of Pb, Bi or Po weren't tested."}, "notes": ["Spin–orbit coupling is left out. Where an edge is made of the levels of Se, other than s levels, it can change that carrier's mass severalfold, and the other values change with the mass.", "Masses are in electron masses, at the polar phonons' energy from each band edge, and α is the Fröhlich coupling. The model leaves out short-range forces, which can trap a carrier whatever its α.", "Here k is in the reciprocal vectors of the cell that is given.", "The remaining notes are on the crystal's structure and ground state.", "The gap in r²SCAN is typically 20 to 30% too narrow, by our tests."], "structure": {"cell": {"a": 5.521, "b": 8.255, "c": 8.725, "alpha": 92.8, "beta": 95.91, "gamma": 97.33}, "sites": [["Ca", "2i", 0.2079, 0.3392, 0.0381], ["Ca", "2i", 0.258, 0.5442, 0.6525], ["Se", "2i", 0.225, 0.1774, 0.4207], ["Se", "2i", 0.2734, 0.9435, 0.8177], ["Se", "2i", 0.3242, 0.6899, 0.2396], ["O", "2i", 0.0054, 0.0222, 0.3112], ["O", "2i", 0.0484, 0.3147, 0.4782], ["O", "2i", 0.0484, 0.5733, 0.1788], ["O", "2i", 0.1819, 0.7547, 0.8702], ["O", "2i", 0.2486, 0.0731, 0.9628], ["O", "2i", 0.3674, 0.2668, 0.2798], ["O", "2i", 0.4114, 0.6267, 0.4159], ["O", "2i", 0.4903, 0.4178, 0.86]], "relaxed_in": "r²SCAN", "starting_structure": "a calculated one from the Materials Project"}, "values": {"electron_frohlich_coupling": 5.7, "electron_polaron_binding_meV": null, "electron_polaron_mass_m_e": null, "hole_frohlich_coupling": 8.24, "hole_polaron_binding_meV": null, "hole_polaron_mass_m_e": null, "mean_longitudinal_polar_phonon_meV": 51}, "ground_state": {"method": "r²SCAN", "program": "dft", "energy_above_hull_meV_per_atom": 0, "magnetic_order": "none"}, "notes_on_the_results": {"notes": ["ε∞ is 3.20 and ε₀ is 8.34, and 1/ε∞ − 1/ε₀, as a mean over directions, is 0.190. The longitudinal polar modes that screen most lie between 26 and 106 meV. One mean stands for them only roughly.", "Electrons, at a point near k = (−0.08, 0.29, 0.11): the conductivity mass is 2.3, and α uses ⟨√m⟩² = 3.0. Summed over the polar modes, α is 5.70, and with a mean phonon of 51 meV the length √(ħ/2mω) is 5.0 Å. The polaron is bound by 319 meV, and its mass is 24. With the band's anisotropy, the coupling adds to the polaron's mass, to first order, as α = 8.12 would in a round band. By direction and band, the masses run from about 0.88 to 15 or more, so one mass stands for them only roughly. The polaron's binding and mass count as no value, since so strongly coupled a carrier may well trap itself and hop, which a large polaron's model doesn't describe.", "Holes, at a point near k = (0.31, 0.12, 0.41): the conductivity mass is 6.5, and α uses ⟨√m⟩² = 6.3. Summed over the polar modes, α is 8.24, and with a mean phonon of 51 meV the length √(ħ/2mω) is 3.4 Å. The polaron is bound by 518 meV, and its mass is 350. With the band's anisotropy, the coupling adds to the polaron's mass, to first order, as α = 9.99 would in a round band. By direction and band, the masses run from about 3.1 to 24 or more, so one mass stands for them only roughly. The polaron's binding and mass count as no value, since so strongly coupled a carrier may well trap itself and hop, which a large polaron's model doesn't describe.", "Each band within 0.12 eV of an edge is calculated out to 0.4 Å⁻¹ from it, and interpolated smoothly between the calculated directions. The conductivity mass is from the carriers' mean squared speed in those bands, by Boltzmann's weights. Their kT is set to two fifths of the phonons' energy, so that a parabolic band's current would be carried at that energy.", "For the coupling and the range of masses, a band is taken as a parabola in each direction, which understates α and the polaron's mass where it flattens further out. Where it doesn't reach the phonons' energy, the parabola is fitted where it comes nearest to that, and is rough. In the coupling, a split-off band counts by its Boltzmann factor at 300 K, or is left out if it's over 0.04 eV away and flat in some direction. A polaron's mass is the conductivity mass times the factor that Feynman's whole solution gives for the ellipsoid that best fits its band."]}, "run_times": {"this_property": ["r²SCAN DFPT Γ-point phonons, permittivity and Born charges with their ground state (26 atoms, 24 k-points, further k-points of its own for the field's response): 90 s on 16 vCPUs (AMD EPYC).", "r²SCAN single point with band energies, 2 runs (26 atoms, 24 k-points): 46 s (bands at 392 k-points) and 46 s (bands at 393 k-points) on 16 vCPUs (AMD EPYC).", "r²SCAN single point with band energies (26 atoms, 24 k-points, bands at 1 k-point): 14 s on 4 vCPUs (AMD EPYC).", "Together these used 49 vCPU-minutes."]}}